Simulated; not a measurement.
{"formula": "NiRhF4", "space_group": "P-1", "property": "refractive index and optical absorption", "method": {"name": "r²SCAN+U by independent particles, moved to HSE06's gap, without excitons, local fields, phonons or spin–orbit coupling", "program": "dft", "known_error": "We have no test on magnets, and in our tests on 54 other crystals with direct gaps over 1.2 eV, it missed the refractive index measured below the gap by 3% on average."}, "notes": ["The onsets share the error of HSE06's gap. In our tests on 44 magnetic insulators of 3d metals, HSE06 missed the measured gap, mostly an edge of absorption, by 0.7 eV on average, and was usually too wide.", "The remaining notes are on the crystal's structure and ground state.", "In our tests on five chlorides and bromides, the gap in r²SCAN with a U was up to 1.5 eV too narrow. We have tested no fluoride, whose gap may be several eV too narrow.", "r²SCAN+U can choose the wrong magnetic order, or give one to a crystal that really has none."], "caution": "Some of these results are doubtful; see the notes after them.", "structure": {"cell": {"a": 4.379, "b": 5.163, "c": 6.696, "alpha": 75.42, "beta": 72.5, "gamma": 89.64}, "sites": [["Ni", "2i", 0.051, 0.3004, 0.3698], ["Rh", "2i", 0.3593, 0.1191, 0.865], ["F", "2i", 0.03, 0.8035, 0.8945], ["F", "2i", 0.1827, 0.376, 0.6098], ["F", "2i", 0.2941, 0.9647, 0.3862], ["F", "2i", 0.401, 0.5475, 0.1709]], "relaxed_in": "r²SCAN+U (U = 2.4 eV on Ni)", "starting_structure": "a calculated one from the Alexandria database"}, "values": {"refractive_index_at_long_wavelengths": 1.88, "electronic_permittivity": 3.53, "refractive_index_at_589_nm": 1.94, "refractive_index_at_589_nm_by_polarisation": {"at 39° from b": 1.77, "at 45° from a": 1.81, "at 43° from c": 2.22}, "birefringence_at_long_wavelengths": 0.356, "birefringence_at_589_nm": 0.445, "abbe_number": 17, "onset_of_direct_absorption_at_1_per_μm_eV": 3.31, "onset_above_band_gap_eV": 0.24, "onset_of_direct_absorption_at_10_per_μm_eV": 4.62, "direct_absorption_at_589_nm_per_μm": 0, "efficiency_of_an_ideal_solar_cell_0.5_μm_thick_by_direct_absorption_percent": 2.1}, "ground_state": {"method": "r²SCAN+U", "program": "dft", "energy_above_hull_meV_per_atom": 149, "magnetic_order": "antiferromagnetic", "kind_of_order_is_decided_in_this_method": false}, "notes_on_the_results": {"notes": ["Every transition is moved up by 1.85 eV, which makes the least direct gap 3.08 eV, as in HSE06. The band gap in HSE06 is 3.06 eV, and without phonons nothing is absorbed between the two.", "The transition across r²SCAN+U's least direct gap is forbidden or nearly so: its Kane energy 2|p|²/m is under 0.01 eV. The first transition at that point whose mean Kane energy is 1 eV or more lies 1.68 eV higher.", "Some polarisation reaches 1 per μm at 3.26 eV, and each has done so by 3.42 eV. But they don't all reach it at once until 3.61 eV.", "Up to 10 eV, the mean ε₂, smoothed by 0.1 eV, has peaks of 0.55 at 3.6 eV, 9.3 at 5.0 eV, 1.6 at 6.4 eV and 3.9 at 9.2 eV.", "Sunlight (AM1.5G) offers 1.5 mA/cm² above the band gap of 3.06 eV, of which a film 500 nm thick on a mirror, with no reflection at its front, absorbs 0.8. With only the radiative loss of a perfect absorber with that gap, a film's efficiency would be 2.1%. That is as uncertain as the absorption near the edge.", "The shift exceeds the gap that it corrects, so the strength of the absorption near the edge is uncertain. Where that absorption is strong, the index is uncertain too, even at long wavelengths. In a magnet one shift for all transitions is crude, and those within an ion's own shell, which colour many such crystals, are missing.", "The remaining notes are on the crystal's structure and ground state.", "The crystal's relaxation began in space group C2/c with 12 atoms in the primitive cell, and didn't keep that symmetry.", "Against the structure on which the magnetic orders were first compared, the lowest one's relaxation strains the crystal by up to 8.1% and shifts atoms by up to 0.37 Å."]}, "run_times": {"this_property": ["HSE06 single point with band energies (24 atoms, 3×3×3 k-mesh, bands at 7 k-points, spin-polarised): 98 s on 16 vCPUs (AMD EPYC).", "r²SCAN+U single point with independent-particle optics (24 atoms, 144 k-points, 36-point k-mesh for the optics, 230 bands, k·p interpolation between the k-points, spin-polarised): 1.9 min on 16 vCPUs (AMD EPYC).", "r²SCAN+U single point with independent-particle optics (24 atoms, 144 k-points, 1 k-point for the optics, 70 empty bands, spin-polarised): 2.0 min on 16 vCPUs (AMD EPYC).", "Together these used 89 vCPU-minutes."]}}